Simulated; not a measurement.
{"formula": "Bi3SbTe6", "space_group": "P2_1/m", "property": "dielectric response", "method": {"name": "r²SCAN perturbation theory for the field, and r²SCAN+rVV10 finite displacements for the vibrations, at 0 K", "program": "dft", "known_error": "In our tests of r²SCAN on salts of Pb or Bi, without spin–orbit coupling, the static permittivity was typically 17% from the measured one and up to 68% (12 crystals), and the electronic permittivity was typically 26% too low where it was over 10 (6 crystals)."}, "notes": ["The indices and the reflectance, at normal incidence, hold well below the gap and above the vibrations, and the polarisability is by Clausius and Mossotti's relation. A single permittivity is a mean over directions, and the single index and the reflectance follow from the mean electronic permittivity. The principal indices are listed lowest first, and the birefringence is their spread.", "Tensors have x along a and y in the plane of a and b, and a Born tensor is that of the atom at its site's listed position, with a row for each direction of the field. An element's sites are numbered in the structure's order.", "The listed frequencies are harmonic, at Γ and transverse, with each degenerate set given once. Stability away from Γ wasn't calculated.", "The remaining notes are on the crystal's structure and ground state.", "The ground state's band edges weren't searched for again with spin–orbit coupling, so its gap with that may be too wide. The ground state's two gaps alone don't show whether spin–orbit coupling has inverted the bands.", "Without spin–orbit coupling, the gap in r²SCAN+rVV10 of a compound of Pb, Bi or Po can be far wider than the real one, as it is in PbTe and Bi₂Te₃.", "With spin–orbit coupling a gap in r²SCAN+rVV10 is usually too narrow, unless the bands are inverted, so it needn't be nearer the real one than the gap without."], "caution": "Some of these results are doubtful; see the notes after them.", "values": {"static_permittivity": 59.1, "electronic_permittivity": 20.9, "ionic_permittivity": 38.2, "refractive_index": 4.57, "principal_refractive_indices": [3.952, 4.693, 5.005], "birefringence": 1.052, "reflectance_below_the_gap": 0.411, "electronic_polarisability_Å3_per_formula_unit": 73.8, "static_permittivity_tensor": [[48.8, 0, 9.0], [0, 90.7, 0], [9.0, 0, 37.7]], "electronic_permittivity_tensor": [[20.8, 0, 2.5], [0, 25.0, 0], [2.5, 0, 16.8]], "born_charges_e": [{"site": "Bi1", "mean": 4.12, "tensor": [[3.64, 0, 1.94], [0, 5.41, 0], [1.1, 0, 3.31]]}, {"site": "Bi2", "mean": 5.66, "tensor": [[4.4, 0, -0.3], [0, 6.94, 0], [0.57, 0, 5.65]]}, {"site": "Bi3", "mean": 5.4, "tensor": [[6.36, 0, 1.55], [0, 6.41, 0], [1.16, 0, 3.43]]}, {"site": "Sb", "mean": 4.93, "tensor": [[5.92, 0, 0.11], [0, 7.42, 0], [0.99, 0, 1.44]]}, {"site": "Te1", "mean": -3.59, "tensor": [[-2.5, 0, -1.36], [0, -6.57, 0], [-0.7, 0, -1.69]]}, {"site": "Te2", "mean": -3.0, "tensor": [[-2.58, 0, -1.38], [0, -3.96, 0], [-1.26, 0, -2.46]]}, {"site": "Te3", "mean": -4.39, "tensor": [[-4.45, 0, -0.86], [0, -5.53, 0], [-1.52, 0, -3.18]]}, {"site": "Te4", "mean": -3.79, "tensor": [[-3.79, 0, 0.1], [0, -3.26, 0], [0.53, 0, -4.33]]}, {"site": "Te5", "mean": -2.54, "tensor": [[-3.31, 0, -0.11], [0, -3.62, 0], [-1.03, 0, -0.69]]}, {"site": "Te6", "mean": -2.81, "tensor": [[-3.69, 0, 0.29], [0, -3.24, 0], [0.16, 0, -1.5]]}], "infrared_active_frequencies_cm-1": [15, 21, 27, 33, 39, 48, 49, 63, 67, 70, 73, 79, 87, 91, 94, 101, 103, 104, 107, 109, 115, 119, 127, 139, 141, 145, 165], "permittivity_that_each_adds": [3.71, 3.08, 0.15, 1.05, 3.12, 0.0, 1.11, 1.21, 0.16, 15.0, 0.03, 1.11, 3.71, 0.06, 0.1, 0.8, 0.7, 1.71, 0.06, 0.23, 0.01, 0.41, 0.19, 0.29, 0.01, 0.06, 0.03], "other_optical_frequencies_cm-1": [21, 24, 32, 33, 36, 42, 42, 45, 53, 56, 60, 70, 76, 80, 81, 86, 93, 95, 100, 101, 103, 108, 117, 118, 123, 128, 137, 142, 150, 160], "highest_polar_longitudinal_frequency_cm-1": 166}, "structure": {"cell": {"a": 13.019, "b": 4.34, "c": 13.323, "beta": 109.01}, "sites": [["Bi", "2e", 0.0502, 0.25, 0.3321], ["Bi", "2e", 0.424, 0.25, 0.8574], ["Bi", "2e", 0.6513, 0.25, 0.5651], ["Sb", "2e", 0.816, 0.25, 0.0295], ["Te", "2e", 0.0264, 0.25, 0.8834], ["Te", "2e", 0.2411, 0.25, 0.2613], ["Te", "2e", 0.388, 0.25, 0.0692], ["Te", "2e", 0.4337, 0.25, 0.6124], ["Te", "2e", 0.7548, 0.25, 0.2152], ["Te", "2e", 0.8688, 0.25, 0.5078]], "relaxed_in": "r²SCAN+rVV10", "starting_structure": "a calculated one from the Alexandria database"}, "ground_state": {"method": "r²SCAN+rVV10", "program": "dft", "energy_above_hull_meV_per_atom": 43, "magnetic_order": "none"}, "notes_on_the_results": {"notes": ["Light that passes straight through the layers has indices of 3.960 and 5.005, which differ by 1.045. The least direct gap is only 0.81 eV in r²SCAN+rVV10, whose gaps are usually too narrow, and spin–orbit coupling is left out, so the electronic permittivity and the figures that follow from it may be far off.", "For a field straight across the layers the static permittivity is 53.1. Of the 38.2 that the ions add to the mean permittivity, 15.0 comes from the vibration at 70 cm⁻¹ (kinetic energy 48% Te, 36% Bi and 16% Sb), 3.71 from that at 87 cm⁻¹ (63% Te and 36% Bi) and 3.71 from that at 15 cm⁻¹ (52% Bi and 44% Te). The polar vibrations' mean frequency, weighted by what each adds and taken over inverse squares, is 34 cm⁻¹.", "The lowest optical vibration's kinetic energy is 52% Bi and 44% Te, and the highest one's 51% Sb and 48% Te.", "The lowest frequency is too near zero to tell whether the crystal would distort, since for such a vibration a real one under 20 cm⁻¹ can't be told from an imaginary one.", "Spin–orbit coupling may invert the bands, and these values, which leave it out, could then be far off.", "The structure's symmetry forbids piezoelectricity."]}, "run_times": {"this_property": ["r²SCAN+rVV10 finite-difference Γ-point phonons with their ground state, 2 runs (20 atoms): 20 s (36 k-points) and 54 s (140 k-points) on one H100 GPU.", "r²SCAN DFPT permittivity and Born charges with their ground state (20 atoms, 36 k-points, 144-point k-mesh for the density and further k-points of its own for the field's response): 12 s on one H100 GPU.", "Together these used 86 s of an H100."]}}